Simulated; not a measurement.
{"formula": "Ag2SnTeSe2", "space_group": "Cmc2_1", "property": "band gap under pressure", "method": {"name": "r²SCAN+rVV10, from cells of slightly less and more volume with the shape and atoms relaxed, at 0 K", "program": "dft", "known_error": "In our tests of r²SCAN on nine mostly stiff crystals without moments, the gap's dE/d ln V was on average 1.0 eV from the measured one and its dE/dP 7 meV per GPa, though a soft crystal's error per GPa can be many times that."}, "notes": ["The remaining notes are on the crystal's structure and ground state.", "The ground state's two gaps alone don't show whether spin–orbit coupling has inverted the bands.", "r²SCAN+rVV10 puts Cu's and Ag's filled d levels too high, so such a compound's gap is typically 0.6 to 1.1 eV too narrow, and can close."], "caution": "Some of these results are doubtful; see the notes after them.", "structure": {"cell": {"a": 12.781, "b": 7.557, "c": 7.246}, "sites": [["Ag", "8b", 0.1724, 0.1549, 0], ["Sn", "4a", 0, 0.3161, 0.4534], ["Te", "4a", 0, 0.3271, 0.8446], ["Se", "8b", 0.1682, 0.1672, 0.3611]], "relaxed_in": "r²SCAN+rVV10", "starting_structure": "a calculated one from the Alexandria database"}, "values": {"gap_slope_with_pressure_meV_per_GPa": 24.6, "gap_slope_with_log_volume_eV": -1.16, "least_direct_gap_slope_with_log_volume_eV": -0.97, "hydrostatic_bulk_modulus_GPa": 47.2}, "ground_state": {"method": "r²SCAN+rVV10", "program": "dft", "energy_above_hull_meV_per_atom": 61, "band_gap_eV": 0.24, "band_gap_with_spin_orbit_eV": 0.15, "magnetic_order": "none"}, "notes_on_the_results": {"notes": ["With 1% less and more volume (steps of 0.01 in ln V), and the shape and atoms relaxed, the pressure changes by +0.48 and −0.46 GPa, which is a bulk modulus of 47.2 GPa. Each 1% of volume changes a by 0.42%, b by 0.35% and c by 0.23%.", "The r²SCAN+rVV10 gap changes by +12 meV when squeezed and by −11 meV when stretched, so dE/d ln V is −1.16 eV and dE/dP is 24.6 meV per GPa.", "The least direct gap changes by +10 meV when squeezed and by −9 meV when stretched, so its dE/d ln V is −0.97 eV and its dE/dP is 20.6 meV per GPa.", "A slope of under 1 eV in the volume is within the method's error, so even its sign is unsure.", "Spin–orbit coupling may invert the bands, and these values, which leave it out, could then be far off."]}, "run_times": {"this_property": ["r²SCAN+rVV10 relaxation in a fixed cell, 8 runs (12 atoms, 5×5×5 k-mesh): from 15 s (1 step) to 47 s (5 steps) on 16 vCPUs (AMD EPYC), summing to 4.0 min.", "r²SCAN+rVV10 single point with band energies, 3 runs (12 atoms, 72 k-points, bands at 77 k-points): 22 to 24 s each on 16 vCPUs (AMD EPYC), summing to 69 s.", "Together these used 83 vCPU-minutes."]}}